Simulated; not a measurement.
{"formula": "BaMg3Au", "space_group": "Pm-3m", "property": "electric field gradients and quadrupole couplings", "method": {"name": "r²SCAN", "program": "dft", "known_error": "In our tests on 74 crystals, none a known magnet or with a U, 83 quadrupole couplings lay typically 10% from the measured ones, but small ones can be far off, and in four salts with nearly degenerate d orbitals Fe's Mössbauer splittings were mostly 1.6 to 3 times too large."}, "notes": ["The gradients are for atoms at rest. Vzz is the tensor's principal value of largest size. A coupling is the size of eQVzz/h, for the isotope's tabulated quadrupole moment Q (Stone, IAEA, INDC(NDS)-0833, 2021).", "Spin–orbit coupling is left out, which can move the gradients at and beside Au. In our tests it moved some heavy elements' by next to nothing, and Bi's in Bi₂Se₃ by over half.", "The gradients are those of the magnetic state, whose order, uneven filling of the orbitals or slight distortion can give a site a gradient or an asymmetry that the structure's symmetry forbids. Where it makes a site's atoms differ, the largest is given. An NQR line leaves out the hyperfine field of that order, which would split it.", "The remaining notes are on the crystal's structure and ground state.", "r²SCAN can give a metal moments that are too large, or that the real one lacks, and can choose the wrong order."], "values": {"sites": {"Ba": {"Vzz_1e21_V_per_m2": 0.0}, "Mg": {"Vzz_1e21_V_per_m2": -3.55, "asymmetry": 0.0, "Vzz_axis": "along ⟨100⟩ (towards a neighbouring Au)", "isotope": "25Mg", "quadrupole_coupling_size_MHz": 17.1, "highest_NQR_line_MHz": 5.12}, "Au": {"Vzz_1e21_V_per_m2": 0.0}}}, "structure": {"cell": {"a": 5.233}, "sites": [["Ba", "1a", 0, 0, 0], ["Mg", "3c", 0, 0.5, 0.5], ["Au", "1b", 0.5, 0.5, 0.5]], "relaxed_in": "r²SCAN", "starting_structure": "a calculated one from the Alexandria database"}, "ground_state": {"method": "r²SCAN", "program": "dft", "energy_above_hull_meV_per_atom": 61, "magnetic_order": "ferromagnetic"}, "notes_on_the_results": {"notes": ["Among the atoms of Mg, Vzz lies along 3 different directions."]}, "run_times": {"this_property": ["r²SCAN single point with electric field gradients, 2 runs (5 atoms, spin-polarised): 42 s (1,372 k-points) and 75 s (2,916 k-points) on 4 vCPUs (Intel Xeon)."]}}